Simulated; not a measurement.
{"formula": "K2S3", "space_group": "Cmc2_1", "property": "refractive index and optical absorption", "method": {"name": "r²SCAN+rVV10 by independent particles, moved to HSE06's gap, without excitons, local fields, phonons or spin–orbit coupling", "program": "dft", "known_error": "In our tests on 54 crystals with direct gaps over 1.2 eV, it missed the refractive index measured below the gap by 3% on average, while Abbe numbers were about a quarter too high, and absorption near the edge was often only half the measured."}, "notes": ["Local fields, which are strong in a molecule or a molecular ion, would lower the index most along its bonds, and can halve the birefringence.", "The onsets share the error of HSE06's gap. In our tests on 150 semiconductors to which it gave 1 to 4 eV, HSE06 missed the measured gap by 0.3 eV on average, and was up to about 1 eV too narrow in ionic ones.", "Coordinates of k are in the reciprocal axes of the conventional cell.", "The remaining notes are on the crystal's structure and ground state.", "The gap in r²SCAN+rVV10 is typically 20 to 30% too narrow, by our tests."], "caution": "The crystal's structure or ground state is in some doubt; see the notes after the results.", "values": {"refractive_index_at_long_wavelengths": 2.01, "electronic_permittivity": 4.05, "refractive_index_at_589_nm": 2.12, "refractive_index_at_589_nm_by_polarisation": {"along a": 2.37, "along b": 1.88, "along c": 2.1}, "birefringence_at_long_wavelengths": 0.398, "birefringence_at_589_nm": 0.49, "abbe_number": null, "onset_of_direct_absorption_at_1_per_μm_eV": 2.52, "onset_above_band_gap_eV": 0.16, "onset_of_direct_absorption_at_10_per_μm_eV": 3.47, "direct_absorption_at_589_nm_per_μm": 0, "efficiency_of_an_ideal_solar_cell_0.5_μm_thick_by_direct_absorption_percent": 11.1}, "structure": {"cell": {"a": 7.263, "b": 9.904, "c": 7.325}, "sites": [["K", "4a", 0, 0.077, 0], ["K", "4a", 0, 0.395, 0.2266], ["S", "4a", 0, 0.2956, 0.6811], ["S", "8b", 0.2298, 0.341, 0.8424]], "relaxed_in": "r²SCAN+rVV10", "starting_structure": "a measured one from the Crystallography Open Database"}, "ground_state": {"method": "r²SCAN+rVV10", "program": "dft", "energy_above_hull_meV_per_atom": 0, "magnetic_order": "none"}, "notes_on_the_results": {"notes": ["Every transition is moved up by 0.80 eV, which makes the least direct gap 2.42 eV, as in HSE06. The band gap in HSE06 is 2.36 eV, and without phonons nothing is absorbed between the two.", "The transition across r²SCAN+rVV10's least direct gap, at the zone-boundary point k = (0, 1, 0), is weak: its Kane energy 2|p|²/m is 0.17 eV, as a mean over polarisations (0.00 along a, 0.00 along b and 0.50 along c). The first transition at that point whose mean Kane energy is 1 eV or more lies 2.74 eV higher.", "Some polarisation reaches 1 per μm at 2.43 eV, and at 2.83 eV all of them do, a spread of 0.40 eV. By axis, it is first reached at 2.76 eV along a, 2.83 eV along b and 2.43 eV along c.", "Up to 9 eV, the mean ε₂, smoothed, has peaks of 1.9 at 4.0 eV, 3.2 at 5.0 eV and 5.9 at 7.6 eV.", "The mean index rises by 0.1298 from 656 to 486 nm, for an Abbe number of 8.7, which doesn't count, since the crystal absorbs at or near those wavelengths.", "Sunlight (AM1.5G) offers 8.1 mA/cm² above the band gap of 2.36 eV, of which a film 500 nm thick on a mirror, with no reflection at its front, absorbs 5.9 by direct transitions. With only the radiative loss of a perfect absorber with that gap, a film's efficiency would be 11.1%.", "The remaining notes are on the crystal's structure and ground state.", "Learned potentials relaxed some other structures of this formula and put them higher, and DFT didn't calculate them, so one may still be lower."]}, "run_times": {"this_property": ["HSE06 single point with band energies (10 atoms, 48 k-points, bands at 5 k-points): 27 s on 16 vCPUs (AMD EPYC).", "r²SCAN+rVV10 single point with independent-particle optics, 2 runs (10 atoms, 60 k-points): 19 s (1 k-point for the optics, 19 empty bands) and 2.9 min (48 empty bands) on 4 vCPUs (AMD EPYC).", "Together these used 20 vCPU-minutes."]}}